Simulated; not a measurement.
{"material": "amorphous SiO₂/largely crystalline HfO₂ with an oxide layer of 50% Ba and 50% Mg, at 10.9×10¹⁴ cations/cm²", "family": "thinner and thicker dipole layers between amorphous silica and largely crystalline hafnia", "design": {"dopant": "Ba", "codopant": "Mg", "share": 50, "cations": 12}, "added_cations_1e14_per_cm2": {"Ba": 5.44, "Mg": 5.44}, "method": "Learned potentials made this structure. NEP89 quenched the two films, and PET-MAD relaxed them, and then, with every mass set to 25 u, melted the middle of the stack at 5000 K, held it at 3200 K for 4.5 ps, cooled it to 1400 K in 9 ps and then to 100 K, and relaxed it. r²SCAN at 500 eV (PAW, Γ point, dipole correction) then relaxed it for up to 12 steps, towards 0.12 eV/Å. Atoms tagged 0 stayed where the potentials put them, and those tagged 2 moved as one body. The undoped stacks' and crystalline oxides' values were calculated beforehand in the DFT code, with the same PAW files. A threshold shift is the vacuum step of a blank, which is the same stack with a layer of HfO₂, less this stack's. The blank's layer has as many cations as this one. What HSE06 adds to the blank is taken from a blank with eight. No cell was tested for whether bonds still join the silica to the hafnia.", "check_against_measurements": "At this dose the method failed its check. With La, Al and Y, mean shifts from the blank were 0.37 V off, where predicting no shift gives 0.29, though the three came out in the measured order. From the stack with no layer, which wasn't the check's zero, they were 0.20 V off. The measured values were interpolated or scaled from other doses, and the other elements and quantities are unchecked at this one. No measured shift was compared for Ba. Measured with Mg alone, in other stacks: −0.2 V (Ritzenthaler et al., ICICDT 2015) and −0.5 V (Sato et al., VLSI Symposium 2008), both at unknown doses.", "limits": "There is no silicon channel, gate metal or fixed charge, and the layer was put at the interface by hand. The potentials have no explicit long-range electrostatics. PET-MAD's energies favour large dipoles more than r²SCAN's do, so it probably exaggerates differences between layers. The slab's free faces can set its gap. The melt's height is fixed by an assumed volume for each oxide, which the added thickness mostly repeats.", "note": "This is one small glass. Its step scatters from glass to glass by 0.6 to 1.2 V, depending on the layer, so only the mean of many is a prediction. A state's shares are as the DFT code divides it among the atoms, and another division would give other shares.", "zero_of_the_shifts": "The blank only adds HfO₂ to HfO₂, which should shift nothing, yet its vacuum step lies 0.41 ± 0.05 V from that of the stack with no layer, for an unknown cause. So the zero of these shifts is unsure by about that much, and those from the blank were mostly more negative than the measured ones.", "threshold_shift_of_all_cells_V": {"mean": -1.386, "standard_error": 0.094, "cells": 127, "mean_from_the_stack_with_no_layer": -0.976}, "r2SCAN": {"vacuum_step_hafnia_less_silica_eV": 0.251, "slab_gap_eV": 3.122, "highest_filled_state_shares": {"O": 0.93, "Si": 0.0, "Hf": 0.02, "Ba": 0.03, "Mg": 0.01}, "lowest_empty_state_shares": {"O": 0.5, "Si": 0.03, "Hf": 0.01, "Ba": 0.35, "Mg": 0.1}, "threshold_shift_V": -1.608, "largest_force_left_eV_per_angstrom": 0.095, "dopants": {"Ba": {"effective_coordination_number": 4.91, "oxygen_bond_angstrom": 2.678, "share_of_its_oxygens_on_Si": 0.63, "share_of_its_oxygens_on_Hf": 0.44}, "Mg": {"effective_coordination_number": 4.11, "oxygen_bond_angstrom": 2.008, "share_of_its_oxygens_on_Si": 0.36, "share_of_its_oxygens_on_Hf": 0.59}}, "Si_O_Si_bridges": 41, "oxygens_on_one_Si": 14, "O_O_bonds": 0}, "structure_from_the_learned_potentials": {"cell_angstrom": [10.5, 10.5, 30.0], "elements": "O Si O Si O O O Si Si Si Si O O O O O O O Si O O O O O O O O Si Si O O O Si Si Si Si O O O O O Si O Si Si O O Si O O O Si Si Si O O Si O O O O O O O O O O Si Si O O Si O O O O Hf O Hf O Hf O O O O O O O Hf O O O O Hf O Hf Hf Hf Hf Hf O O O O O O O O Hf Hf O O O O O O O O Hf Hf O O Hf O Hf O O Hf O Hf O Hf O O Hf O Hf O Hf Hf O Hf O O Ba O Ba Mg Mg Mg O Ba Mg Ba O O Ba Ba O Mg O O O O O O Mg O", "tags": "111000110111011110001100110111010010110011110001111000000001000001000001122112111111121221121221221122221211112111222112122222222112112122121122111111111111111111111111", "positions_angstrom": [[1.381, 7.136, 15.54], [3.669, 2.337, 12.198], [6.805, 2.52, 9.983], [8.991, 2.382, 6.364], [5.299, 9.043, 7.263], [9.316, 6.219, 5.278], [4.048, 1.282, 13.363], [9.014, 9.708, 10.831], [4.609, 7.704, 7.846], [1.844, 4.869, 12.946], [6.625, 2.727, 11.611], [1.716, 10.395, 10.291], [9.418, 9.768, 7.626], [6.82, 1.283, 12.293], [6.964, 5.647, 9.754], [1.52, 0.869, 12.783], [4.285, 5.156, 9.64], [3.86, 3.095, 8.152], [1.38, 1.75, 6.723], [6.755, 5.609, 5.271], [5.05, 3.284, 11.978], [4.939, 7.617, 9.459], [10.026, 8.776, 5.277], [5.055, 3.831, 6.012], [10.182, 3.017, 10.492], [8.621, 0.572, 9.982], [8.08, 2.36, 7.718], [5.44, 6.171, 10.169], [0.892, 5.505, 15.803], [3.008, 5.962, 13.154], [10.437, 7.407, 7.476], [7.795, 8.857, 11.404], [5.292, 5.45, 5.944], [2.692, 6.386, 6.295], [2.632, 0.925, 9.477], [8.342, 5.941, 8.904], [0.697, 5.147, 11.8], [9.666, 5.528, 9.771], [0.071, 2.704, 6.636], [8.96, 0.892, 5.66], [1.807, 4.346, 9.597], [1.557, 8.715, 16.156], [0.951, 4.809, 14.301], [1.244, 10.095, 11.846], [9.948, 10.167, 6.127], [8.339, 5.241, 7.463], [8.464, 3.611, 5.445], [7.633, 1.481, 9.041], [10.075, 10.121, 11.984], [1.933, 8.734, 12.271], [7.568, 3.828, 12.298], [4.161, 2.634, 6.629], [5.199, 0.071, 7.778], [8.218, 5.172, 5.844], [0.951, 0.298, 6.125], [2.693, 2.35, 5.958], [10.4, 7.28, 5.845], [2.547, 5.174, 7.388], [3.906, 0.121, 8.756], [10.061, 8.771, 9.946], [8.208, 7.57, 8.745], [5.4, 6.366, 7.311], [3.919, 6.022, 5.261], [6.625, 0.3, 8.486], [1.715, 1.569, 8.286], [3.372, 1.8, 10.668], [4.995, 1.237, 6.652], [9.597, 8.398, 8.476], [3.162, 4.442, 8.716], [3.12, 7.67, 7.189], [1.366, 6.71, 5.443], [0.342, 4.412, 10.326], [9.048, 1.482, 15.245], [1.772, 9.755, 24.735], [1.773, 6.257, 24.739], [2.492, 3.963, 19.494], [4.072, 4.71, 20.468], [1.77, 2.755, 24.735], [6.819, 9.747, 19.315], [8.117, 6.244, 20.783], [9.372, 0.919, 20.546], [1.753, 1.472, 16.128], [3.003, 6.483, 20.098], [5.374, 6.283, 21.104], [6.894, 9.987, 17.328], [4.177, 4.508, 22.726], [2.493, 1.143, 19.071], [9.427, 4.513, 22.724], [2.923, 8.006, 24.311], [5.381, 9.823, 21.096], [0.262, 9.868, 21.058], [9.43, 8.005, 22.726], [0.194, 6.216, 21.156], [2.919, 1.006, 24.308], [6.698, 1.008, 22.922], [1.293, 9.708, 19.26], [0.337, 9.755, 23.206], [5.588, 6.257, 23.21], [4.239, 7.964, 20.594], [9.286, 7.894, 20.557], [9.424, 1.012, 22.723], [1.452, 4.508, 22.921], [9.463, 9.759, 24.674], [9.461, 2.76, 24.675], [10.095, 5.173, 18.876], [9.465, 6.257, 24.681], [7.926, 3.849, 19.471], [7.329, 5.78, 17.407], [10.3, 1.111, 16.646], [8.817, 4.359, 17.564], [6.702, 4.508, 22.92], [7.09, 3.105, 17.159], [10.232, 2.733, 21.048], [7.984, 8.056, 18.997], [4.173, 1.007, 22.725], [7.024, 6.257, 24.738], [4.214, 9.758, 24.683], [10.353, 2.901, 17.473], [6.27, 2.695, 18.952], [8.169, 1.008, 24.307], [2.292, 8.878, 17.582], [4.214, 6.255, 24.679], [8.173, 8.006, 24.31], [1.457, 8.007, 22.919], [2.92, 4.505, 24.309], [7.021, 2.759, 24.736], [6.704, 8.006, 22.921], [5.584, 2.758, 23.209], [7.023, 9.756, 24.736], [3.967, 0.842, 20.548], [0.331, 7.949, 19.166], [5.585, 9.756, 23.21], [5.24, 0.829, 19.045], [8.253, 9.684, 20.846], [0.334, 2.758, 23.206], [0.147, 9.484, 16.152], [8.171, 4.508, 24.309], [1.448, 1.006, 22.919], [9.338, 4.644, 20.658], [0.336, 6.258, 23.21], [4.996, 2.748, 20.866], [2.35, 2.946, 17.76], [4.179, 8.013, 22.728], [4.211, 2.757, 24.678], [9.733, 2.165, 12.819], [2.906, 9.53, 20.483], [8.386, 8.01, 16.597], [2.434, 0.707, 14.426], [6.725, 6.364, 19.299], [1.235, 6.095, 19.421], [10.213, 0.395, 18.682], [6.479, 2.209, 14.848], [2.386, 7.714, 13.758], [8.26, 6.219, 12.274], [5.553, 6.391, 11.754], [2.567, 3.443, 12.669], [4.413, 10.32, 16.958], [5.459, 9.756, 11.381], [2.616, 9.275, 15.019], [4.877, 5.11, 13.16], [5.64, 4.668, 14.844], [7.624, 1.291, 19.634], [9.816, 5.543, 16.129], [4.254, 2.794, 17.295], [5.372, 8.194, 19.009], [1.894, 4.803, 16.828], [5.719, 4.67, 16.798], [5.37, 4.663, 18.944]]}, "structure_after_r2SCAN": {"cell_angstrom": [10.5, 10.5, 30.0], "elements": "O Si O Si O O O Si Si Si Si O O O O O O O Si O O O O O O O O Si Si O O O Si Si Si Si O O O O O Si O Si Si O O Si O O O Si Si Si O O Si O O O O O O O O O O Si Si O O Si O O O O Hf O Hf O Hf O O O O O O O Hf O O O O Hf O Hf Hf Hf Hf Hf O O O O O O O O Hf Hf O O O O O O O O Hf Hf O O Hf O Hf O O Hf O Hf O Hf O O Hf O Hf O Hf Hf O Hf O O Ba O Ba Mg Mg Mg O Ba Mg Ba O O Ba Ba O Mg O O O O O O Mg O", "tags": "111000110111011110001100110111010010110011110001111000000001000001000001122112111111121221121221221122221211112111222112122222222112112122121122111111111111111111111111", "positions_angstrom": [[1.345, 7.32, 15.391], [3.669, 2.383, 12.153], [6.785, 2.534, 9.947], [8.991, 2.382, 6.364], [5.299, 9.043, 7.263], [9.316, 6.219, 5.278], [4.058, 1.334, 13.311], [9.006, 9.705, 10.846], [4.609, 7.704, 7.846], [1.822, 4.916, 12.883], [6.601, 2.747, 11.574], [1.685, 10.41, 10.24], [9.418, 9.768, 7.626], [6.766, 1.303, 12.252], [6.955, 5.648, 9.732], [1.532, 0.942, 12.686], [4.287, 5.17, 9.624], [3.86, 3.095, 8.152], [1.38, 1.75, 6.723], [6.755, 5.609, 5.271], [5.04, 3.333, 11.911], [4.933, 7.627, 9.448], [10.026, 8.776, 5.277], [5.055, 3.831, 6.012], [10.144, 3.013, 10.331], [8.61, 0.568, 9.99], [8.08, 2.36, 7.718], [5.446, 6.186, 10.147], [0.837, 5.706, 15.687], [2.967, 6.038, 13.014], [10.437, 7.407, 7.476], [7.791, 8.865, 11.444], [5.292, 5.45, 5.944], [2.692, 6.386, 6.295], [2.634, 0.929, 9.466], [8.342, 5.941, 8.904], [0.642, 5.097, 11.757], [9.68, 5.556, 9.737], [0.071, 2.704, 6.636], [8.96, 0.892, 5.66], [1.812, 4.354, 9.592], [1.551, 8.895, 16.019], [0.951, 4.91, 14.241], [1.242, 10.135, 11.804], [9.948, 10.167, 6.127], [8.339, 5.241, 7.463], [8.464, 3.611, 5.445], [7.631, 1.482, 9.045], [10.08, 10.125, 11.981], [1.957, 8.786, 12.209], [7.582, 3.831, 12.224], [4.161, 2.634, 6.629], [5.199, 0.071, 7.778], [8.218, 5.172, 5.844], [0.951, 0.298, 6.125], [2.693, 2.35, 5.958], [10.4, 7.28, 5.845], [2.547, 5.174, 7.388], [3.906, 0.121, 8.756], [10.048, 8.773, 9.945], [8.208, 7.57, 8.745], [5.4, 6.366, 7.311], [3.919, 6.022, 5.261], [6.625, 0.3, 8.486], [1.715, 1.569, 8.286], [3.373, 1.819, 10.634], [4.995, 1.237, 6.652], [9.597, 8.398, 8.476], [3.162, 4.442, 8.716], [3.12, 7.67, 7.189], [1.366, 6.71, 5.443], [0.316, 4.41, 10.262], [8.995, 1.616, 15.061], [1.684, 10.118, 24.537], [1.685, 6.62, 24.542], [2.543, 4.127, 19.344], [4.019, 5.041, 20.286], [1.682, 3.117, 24.538], [6.732, 10.131, 19.161], [8.042, 6.555, 20.616], [9.3, 1.276, 20.364], [1.737, 1.731, 15.972], [2.919, 6.788, 19.864], [5.301, 6.667, 20.879], [6.876, 10.334, 17.148], [4.089, 4.87, 22.528], [2.431, 1.397, 18.822], [9.339, 4.875, 22.527], [2.835, 8.368, 24.113], [5.291, 10.171, 20.897], [0.188, 10.235, 20.853], [9.342, 8.368, 22.528], [0.113, 6.597, 20.948], [2.832, 1.368, 24.11], [6.61, 1.37, 22.724], [1.204, 10.04, 19.084], [0.249, 10.118, 23.008], [5.5, 6.619, 23.012], [4.125, 8.301, 20.385], [9.149, 8.233, 20.404], [9.336, 1.374, 22.525], [1.364, 4.87, 22.723], [9.375, 10.122, 24.476], [9.373, 3.122, 24.478], [10.061, 5.492, 18.672], [9.377, 6.62, 24.484], [7.865, 4.182, 19.309], [7.291, 6.127, 17.22], [10.273, 1.403, 16.478], [8.743, 4.669, 17.396], [6.614, 4.871, 22.722], [7.059, 3.434, 17.0], [10.175, 3.077, 20.846], [7.774, 8.37, 18.898], [4.085, 1.369, 22.528], [6.936, 6.619, 24.541], [4.126, 10.12, 24.486], [10.227, 3.222, 17.173], [6.196, 3.031, 18.785], [8.081, 1.37, 24.11], [2.212, 9.023, 17.479], [4.126, 6.617, 24.481], [8.085, 8.369, 24.112], [1.369, 8.369, 22.722], [2.832, 4.867, 24.112], [6.933, 3.122, 24.539], [6.616, 8.368, 22.724], [5.496, 3.121, 23.012], [6.935, 10.118, 24.538], [3.894, 1.18, 20.363], [0.116, 8.328, 18.932], [5.497, 10.118, 23.013], [5.162, 1.181, 18.861], [8.171, 10.054, 20.667], [0.246, 3.12, 23.009], [0.2, 9.752, 15.929], [8.083, 4.87, 24.111], [1.36, 1.369, 22.721], [9.297, 4.982, 20.464], [0.248, 6.62, 23.012], [4.972, 3.09, 20.687], [2.399, 3.196, 17.581], [4.091, 8.375, 22.531], [4.123, 3.119, 24.48], [9.722, 2.204, 12.706], [2.804, 9.873, 20.318], [8.471, 8.351, 16.576], [2.418, 0.829, 14.356], [6.65, 6.651, 19.143], [1.108, 6.56, 19.213], [10.141, 0.728, 18.474], [6.454, 2.3, 14.863], [2.424, 7.792, 13.696], [8.205, 6.21, 12.387], [5.556, 6.439, 11.721], [2.578, 3.498, 12.632], [4.365, 10.401, 16.879], [5.425, 9.778, 11.437], [2.683, 9.391, 14.916], [4.804, 5.18, 13.06], [5.677, 4.886, 14.688], [7.569, 1.632, 19.423], [9.748, 5.814, 15.912], [4.282, 3.108, 17.116], [5.164, 8.662, 18.753], [1.849, 5.062, 16.731], [5.707, 4.981, 16.625], [5.318, 5.01, 18.756]]}, "run_times": ["melt and quench of 2 cells with the learned potential PET-MAD, 64 runs (168 atoms): 2,081 to 5,093 s each on 4 vCPUs (AMD EPYC, Intel Xeon).", "r²SCAN relaxation, 127 runs (168 atoms): 87 to 958 s each on 16 vCPUs (AMD EPYC, Intel Xeon).", "HSE06 single point, 4 runs (168 atoms): 447 to 773 s each on 16 vCPUs (AMD EPYC, Intel Xeon)."]}